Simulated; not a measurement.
{"formula": "YPd4CuSn2", "space_group": "R-3m", "property": "orbital make-up of the electronic states", "method": {"name": "r²SCAN, with Löwdin's projections of the states", "program": "our DFT code", "known_error": "In our tests on 61 crystals, our DFT code and VASP agreed within 0.05 eV on a centre and 1 point on a share nine times in ten, but another choice of orbitals often changes a share by 10 to 60% of itself, and typically moves a centre by 0.1 eV, or by 0.3 for an early metal's d and 0.7 for a metal's p."}, "notes": ["Our DFT code projects the states on free atoms' orbitals, made orthogonal by Löwdin's method, and our own script averages over energy, so counts and shares are approximate.", "A shell's centre is the mean energy of the middle 80% of its filled states, over all its element's atoms, and its marks are the means around their 10% and 90% points. Its count includes its share of the bonds, so a formally empty shell has one too.", "Energies are from the Fermi level, and states are counted down to −12 eV, or −17 for Y 4d, Sn 5s and Sn 5p. A shell may have gaps between its marks, so its centre is a mean and needn't be a level. Weight in a distant band can pull a mark far out, and the centre too.", "Densities of states are of both spins, and are converged to about 5%, except beside narrow peaks and in dips. Those at the Fermi level are averaged over about 0.1 eV, so beside a steep edge they take in its tail.", "The rest of the states lies in shells that aren't named, such as most elements' outer s, or in no orbital, as between the atoms. Most metals' empty p shells aren't projected on, so their neighbours' counts and shares take in part of that weight.", "The d shell of Y is wide enough to take in part of the neighbours' states, so its weight in the filled states and at the Fermi level can be too high.", "These states are calculated without spin–orbit coupling, which would split Sn 5p."], "structure": {"cell": {"a": 4.564, "c": 23.416}, "sites": [["Y", "3a", 0, 0, 0], ["Pd", "6c", 0, 0, 0.1291], ["Pd", "6c", 0, 0, 0.392], ["Cu", "3b", 0, 0, 0.5], ["Sn", "6c", 0, 0, 0.246]], "relaxed_in": "r²SCAN", "starting_structure": "a calculated one from the Alexandria database"}, "values": {"filled_shells": {"Y 4d": {"electrons_per_atom": 2.0, "centre_eV": -2.95, "lower_mark_eV": -6.7, "upper_mark_eV": -0.4}, "Pd 4d": {"electrons_per_atom": 9.4, "centre_eV": -3.38, "lower_mark_eV": -4.9, "upper_mark_eV": -1.8}, "Cu 3d": {"electrons_per_atom": 9.8, "centre_eV": -2.5, "lower_mark_eV": -4.1, "upper_mark_eV": -1.6}, "Sn 5s": {"electrons_per_atom": 1.4, "centre_eV": -8.18, "lower_mark_eV": -9.4, "upper_mark_eV": -2.4}, "Sn 5p": {"electrons_per_atom": 2.8, "centre_eV": -3.59, "lower_mark_eV": -5.8, "upper_mark_eV": -0.6}}, "states_at_the_fermi_level_per_eV_per_atom": 0.43, "mean_states_per_eV_per_atom_in_ranges_from_the_fermi_level": {"−1.5 to 0 eV": 0.49, "−0.3 to 0 eV": 0.39, "0 to 0.3 eV": 0.44, "0 to 1.5 eV": 0.41}, "shares_at_the_fermi_level_percent": {"Pd 4d": 32, "Sn 5p": 30, "Y 4d": 16, "Cu 3d": 5, "Sn 5s": 4, "the rest": 13}, "states_at_the_fermi_level_per_eV_per_atom_of_its_element": {"Y 4d": 0.54, "Pd 4d": 0.27, "Cu 3d": 0.18, "Sn 5s": 0.071, "Sn 5p": 0.51}}, "ground_state": {"method": "r²SCAN", "program": "our DFT code", "energy_above_hull_meV_per_atom": 59, "magnetic_order": "none"}, "notes_on_the_results": {"notes": ["Within 1.5 eV of the Fermi level the density of states, per eV and atom and averaged over about 0.1 eV, is highest (0.66) at −0.95 eV. Within 1.5 eV of the Fermi level it is lowest (0.26) at the upper end of that range."]}, "run_times": {"this_property": ["Our DFT code, r²SCAN single point with density of states (8 atoms, 9×9×9 k-mesh, 17×17×17 k-mesh for the density of states): 31 s on 16 vCPUs (AMD EPYC)."]}}